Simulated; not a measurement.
{"formula": "SrNi4Sn2", "space_group": "I4/mcm", "property": "dilute substitutional solute", "of": {"solute": "Al"}, "method": {"name": "r²SCAN supercell, relaxed in a fixed cell and corrected for its strain", "program": "dft", "known_error": "In pure non-magnetic metals, plain r²SCAN missed 22 measured heats of solution by 0.13 eV on average and up to 0.5, 32 changes of volume by 0.6 Å³ and up to 3.8, with transition metals' the worst, and 18 bindings with a vacancy by 0.07 eV and up to 0.2, and all three heats at saturation were 0.3 to 0.7 eV too high; no compound was checked."}, "notes": ["One atom of Al took the place of one of Sn or Ni or Sr in a supercell of 56 atoms that repeats every 11.0 Å, and the atoms were relaxed in the fixed cell. Each of three unlike sites was calculated.", "The values leave out spin–orbit coupling."], "caution": "Some of these results are doubtful; see the notes after them.", "structure": {"cell": {"a": 7.839, "c": 7.718}, "sites": [["Sr", "4a", 0, 0, 0.25], ["Ni", "16l", 0.1345, 0.6345, 0.1615], ["Sn", "8h", 0.3392, 0.8392, 0]], "relaxed_in": "r²SCAN", "starting_structure": "a calculated one from the Materials Project"}, "values": {"replaces": "Sn", "heat_of_solution_from_its_element_eV": -0.72, "chemical_potential_of_the_replaced_atom_for_that_heat_from_its_element_eV": -0.54, "heat_of_solution_at_saturation_eV": 0.98, "change_of_volume_Å3_per_solute_atom": -6.5}, "ground_state": {"method": "r²SCAN", "program": "dft", "energy_above_hull_meV_per_atom": 17, "magnetic_order": "none"}, "notes_on_the_results": {"notes": ["Its heat of solution on Sn is −0.72 eV, counted from fcc Al (space group Fm-3m), so dissolving it gives off heat. That is for the growth of the host that favours the solute most, with a chemical potential, counted from the element at 0 K, of −0.54 eV for Sn, in equilibrium with elemental Ni and solid Ni₃Sn₂ from the Materials Project. The heat would be −0.35 eV on Ni and 0.41 eV on Sr, in the growth that favours each. At saturation the heat on Sn is 0.98 eV, with chemical potentials, counted from the elements at 0 K, of −1.70 eV for Al and −0.54 eV for Sn, in equilibrium with elemental Ni, solid Ni₃Sn₂ from the Materials Project and solid Ni₃Al from the Materials Project. The higher the heat at saturation, the less dissolves.", "With the Al on Sn, relaxing moves the nearest atoms: 8 Ni by between 0.27 Å inwards and 0.03 Å outwards. The Al ends 0.21 Å off the site, and as nearest neighbours has 8 Ni at 2.50 to 2.55 Å. By the cell's stress and the host's bulk modulus, each atom of Al would shrink the crystal by 6.5 Å³, or 38% of a mean atom's volume. For the fixed cell's strain, 0.01 eV has been taken off its energy there. The solute is set against the supercell relaxed without it, which lies 0.05 eV under the undistorted crystal. This state has no moments, and no run started with one on the solute.", "On Ni the Al would change the volume by +7.1 Å³, and has 5 Ni at 2.41 to 2.78 Å and 4 Sn at 2.74 to 2.78 Å. On Sr it would change the volume by −9.2 Å³, ends 0.71 Å off the site, and has 6 Ni at 2.36 to 2.66 Å.", "No site between the atoms was calculated. Each cell was relaxed again after the Al had been pushed 0.3 Å off its place, so that no symmetry could hold it. That lowered the cell's energy by 0.52 eV for the lone Al on Sr, and the results above are for that form. A lower form may still have been missed. Zero-point motion and the entropy of vibrations are left out."]}, "run_times": {"this_property": ["Choice of a supercell: 2 s on 16 vCPUs (AMD EPYC).", "r²SCAN single point, 14 runs: from 11 s (14 atoms, 576 k-points) to 4.5 min (56 atoms, 144 k-points) on 16 vCPUs (AMD EPYC), summing to 25 min.", "r²SCAN relaxation in a fixed cell, 10 runs (56 atoms, 16 k-points): from 37 s (5 steps) to 3.4 min (11 steps) on 16 vCPUs, summing to 12 min.", "Together these used 9.9 vCPU-hours.", "Its runs, timed or not, include those on the perfect crystal, but not any shared ones behind its elements' energies and its competing phases."]}}